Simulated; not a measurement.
{"formula": "Pd8Sn2Bi", "space_group": "Immm", "property": "plasma frequency and Fermi velocity", "method": {"name": "r²SCAN", "program": "The DFT code and BoltzTraP2 26.3.1", "known_error": "In our tests on 28 metals, its plasma frequencies missed the measured ones by 13% in the median and were mostly too high, most of all in the magnets Fe and FeSn, at 1.7 and 2.6 times the measured."}, "notes": ["BoltzTraP2 interpolated the bands from 1272 irreducible k-points. The sums over the Fermi surface are at 300 K, without spin–orbit coupling. The plasma frequency is Drude's, unscreened. All electrons are taken to have one mean free path λ, which isn't calculated. Correlations that make electrons heavier are left out."], "structure": {"cell": {"a": 4.096, "b": 7.494, "c": 12.37}, "sites": [["Pd", "4g", 0, 0.2944, 0], ["Pd", "4i", 0, 0, 0.1572], ["Pd", "8l", 0, 0.2334, 0.3348], ["Sn", "4j", 0.5, 0, 0.3229], ["Bi", "2b", 0, 0.5, 0.5]], "relaxed_in": "r²SCAN", "starting_structure": "a calculated one from the Alexandria database"}, "values": {"plasma_frequency_eV": 4.16, "rms_fermi_velocity_1e5_m_per_s": 5.61, "resistivity_times_mean_free_path_1e-16_ohm_m2": 17.3, "lowest_plasma_frequency_eV": 3.59, "highest_plasma_frequency_eV": 4.47, "resistivity_times_mean_free_path_along_best_axis_1e-16_ohm_m2": 15.1, "resistivity_times_mean_free_path_along_worst_axis_1e-16_ohm_m2": 20.6}, "ground_state": {"method": "r²SCAN", "program": "dft", "energy_above_hull_meV_per_atom": 48, "magnetic_order": "none"}, "notes_on_the_results": {"notes": ["The plasma frequency is 4.47 eV along b, 4.37 along c and 3.59 along a, with a root mean square of 4.16. On their own k-mesh, these sums have 0.36 states per eV and atom at the Fermi level.", "The resistivity times λ is 15.1 × 10⁻¹⁶ Ω m² along b, 16.9 along c and 20.6 along a, with a harmonic mean of 17.3."]}, "run_times": {"this_property": ["r²SCAN single point with band energies, 8 runs (11 atoms, 240 k-points): from 9 s (bands at 77 k-points) to 41 s (bands at 636 k-points) on 16 vCPUs, summing to 4.2 min.", "BoltzTraP2, band interpolation and Boltzmann transport, 4 runs (11 atoms, 6 bands): from 4 s (77 irreducible k-points) to 15 s (1,272 irreducible k-points) on 4 vCPUs (AMD EPYC), summing to 32 s.", "Together these used 69 vCPU-minutes."]}}